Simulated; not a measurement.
{"formula": "Hf3Ni7Si4", "space_group": "C2/m", "property": "orbital make-up of the electronic states", "method": {"name": "r²SCAN, with Löwdin's projections of the states", "program": "our DFT code", "known_error": "In our tests on 61 crystals, our DFT code and VASP agreed within 0.05 eV on a centre and 1 point on a share nine times in ten, but another choice of orbitals often changes a share by 10 to 60% of itself, and typically moves a centre by 0.1 eV, or by 0.3 for an early metal's d and 0.7 for a metal's p."}, "notes": ["Our DFT code projects the states on free atoms' orbitals, made orthogonal by Löwdin's method, and our own script averages over energy, so counts and shares are approximate.", "A shell's centre is the mean energy of the middle 80% of its filled states, over all its element's atoms, and its marks are the means around their 10% and 90% points. Its count includes its share of the bonds, so a formally empty shell has one too.", "Energies are from the Fermi level, and states are counted down to −12 eV, or −17 for Hf 5d and Si 3p. A shell may have gaps between its marks, so its centre is a mean and needn't be a level. Weight in a distant band can pull a mark far out, and the centre too.", "Densities of states are of both spins, and are converged to about 5%, except beside narrow peaks and in dips. Those at the Fermi level are averaged over about 0.1 eV, so beside a steep edge they take in its tail.", "The rest of the states lies in shells that aren't named, such as most elements' outer s, or in no orbital, as between the atoms. Most metals' empty p shells aren't projected on, so their neighbours' counts and shares take in part of that weight.", "These states are calculated without spin–orbit coupling, which would split Hf 5d."], "structure": {"cell": {"a": 14.012, "b": 3.701, "c": 8.647, "beta": 125.58}, "sites": [["Hf", "2a", 0, 0, 0], ["Hf", "4i", 0.3214, 0, 0.3257], ["Ni", "2c", 0, 0, 0.5], ["Ni", "4i", 0.1652, 0, 0.4278], ["Ni", "4i", 0.311, 0, 0.9757], ["Ni", "4i", 0.4902, 0, 0.7044], ["Si", "4i", 0.1102, 0, 0.8281], ["Si", "4i", 0.3409, 0, 0.7379]], "relaxed_in": "r²SCAN", "starting_structure": "a calculated one from the Alexandria database"}, "values": {"filled_shells": {"Hf 5d": {"electrons_per_atom": 3.2, "centre_eV": -3.01, "lower_mark_eV": -7.3, "upper_mark_eV": -0.5}, "Ni 3d": {"electrons_per_atom": 8.8, "centre_eV": -2.47, "lower_mark_eV": -4.1, "upper_mark_eV": -1.1}, "Si 3p": {"electrons_per_atom": 3.2, "centre_eV": -4.09, "lower_mark_eV": -6.5, "upper_mark_eV": -1.0}}, "states_at_the_fermi_level_per_eV_per_atom": 0.62, "mean_states_per_eV_per_atom_in_ranges_from_the_fermi_level": {"−1.5 to 0 eV": 0.73, "−0.3 to 0 eV": 0.56, "0 to 0.3 eV": 0.62, "0 to 1.5 eV": 0.43}, "shares_at_the_fermi_level_percent": {"Ni 3d": 50, "Hf 5d": 25, "Si 3p": 17, "the rest": 8}, "states_at_the_fermi_level_per_eV_per_atom_of_its_element": {"Hf 5d": 0.71, "Ni 3d": 0.62, "Si 3p": 0.36}}, "ground_state": {"method": "r²SCAN", "program": "our DFT code", "energy_above_hull_meV_per_atom": 53, "magnetic_order": "none"}, "notes_on_the_results": {"notes": ["Within 1.5 eV of the Fermi level the density of states, per eV and atom and averaged over about 0.1 eV, is highest (1.61) at the lower end of that range. Within 1.5 eV of the Fermi level it is lowest (0.25) at +1.10 eV."]}, "run_times": {"this_property": ["Our DFT code, r²SCAN single point with density of states (14 atoms, 10×10×10 k-mesh, 19×19×19 k-mesh for the density of states): 4.3 min on 16 vCPUs (AMD EPYC)."]}}